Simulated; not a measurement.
{"formula": "BaLaAgTe3", "space_group": "P2_1/m", "property": "Bader charges", "method": {"name": "r²SCAN+rVV10, with Bader's analysis of the density", "program": "our DFT code", "known_error": "In our tests on over 100 crystals, our DFT code's and VASP's mean charges of an element differed by 0.01 e in the median, and by about 0.3 e at most, in perchlorates, where our DFT code's match a calculation with all the electrons."}, "notes": ["Sites are numbered by element in the order of the structure's list, and are given only where an element's atoms differ by 0.05 e or more.", "A Bader charge is not an oxidation state: in a salt it's usually smaller, and in an alloy it also counts how the atoms share the space.", "Our own script averages the atoms' charges, and gives any maximum of the density on a bond between two like atoms of a non-metal or metalloid to those atoms.", "The values leave out spin–orbit coupling.", "The remaining notes are on the crystal's structure and ground state.", "r²SCAN+rVV10 puts Cu's and Ag's filled d levels too high, so such a compound's gap is typically 0.6 to 1.1 eV too narrow, and can close.", "With spin–orbit coupling a gap in r²SCAN+rVV10 is usually too narrow, so it needn't be nearer the real one than the gap without."], "values": {"mean_charges_e": {"Ag": 0.05, "Ba": 1.42, "La": 1.74, "Te": -1.07}, "charges_of_unlike_sites_e": {"Te1": -1.13, "Te2": -1.25, "Te3": -0.83}, "mean_basin_volumes_Å3": {"Ag": 22.1, "Ba": 28.9, "La": 23.3, "Te": 45.9}}, "structure": {"cell": {"a": 9.492, "b": 4.59, "c": 10.099, "beta": 103.83}, "sites": [["Ag", "2e", 0.0801, 0.25, 0.0812], ["Ba", "2e", 0.1893, 0.25, 0.7418], ["La", "2e", 0.6763, 0.25, 0.6649], ["Te", "2e", 0.0978, 0.25, 0.3683], ["Te", "2e", 0.5616, 0.25, 0.3337], ["Te", "2e", 0.766, 0.25, 0.9876]], "relaxed_in": "r²SCAN+rVV10", "starting_structure": "a calculated one from the Alexandria database"}, "ground_state": {"method": "r²SCAN+rVV10", "program": "our DFT code", "energy_above_hull_meV_per_atom": 24, "magnetic_order": "none"}, "notes_on_the_results": {"notes": ["The remaining notes are on the crystal's structure and ground state.", "The crystal lies 24 meV per atom above another structure of this formula, one built by analogy with a form of BaYAgTe₃, in space group Cmcm."]}, "run_times": {"this_property": ["Our DFT code, r²SCAN+rVV10 single point with Bader charges (12 atoms, 90 k-points): 15 s on 16 vCPUs (AMD EPYC)."]}}